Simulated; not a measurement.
{"formula": "OsOF5", "space_group": "Pnma", "property": "Bader charges", "method": {"name": "r²SCAN+rVV10, with Bader's analysis of the density", "program": "our DFT code", "known_error": "In our tests on over 100 crystals, our DFT code's and VASP's mean charges of an element differed by 0.01 e in the median, and by about 0.3 e at most, in perchlorates, where our DFT code's match a calculation with all the electrons."}, "notes": ["Sites are numbered by element in the order of the structure's list, and are given only where an element's atoms differ by 0.05 e or more.", "A Bader charge is not an oxidation state: in a salt it's usually smaller, and in an alloy it also counts how the atoms share the space.", "Our own script averages the atoms' charges, and gives any maximum of the density on a bond between two like atoms of a non-metal or metalloid to those atoms.", "The values leave out spin–orbit coupling.", "The remaining notes are on the crystal's structure and ground state.", "Without a U, the gap in r²SCAN+rVV10 of a compound with moments on an open d shell can be several times too narrow.", "With spin–orbit coupling a gap in r²SCAN+rVV10 is usually too narrow, so it needn't be nearer the real one than the gap without.", "The magnetic orders were compared without spin–orbit coupling, which is strong on Os, and can change which is lowest.", "r²SCAN+rVV10 can choose the wrong magnetic order, or give one to a crystal that really has none."], "caution": "The crystal's structure or ground state is in some doubt; see the notes after the results.", "values": {"mean_charges_e": {"Os": 3.12, "O": -0.49, "F": -0.53}, "charges_of_unlike_sites_e": {"F1": -0.57, "F2": -0.52, "F3": -0.51}, "mean_basin_volumes_Å3": {"Os": 9.0, "O": 14.0, "F": 13.7}}, "structure": {"cell": {"a": 9.076, "b": 8.363, "c": 4.815}, "sites": [["Os", "4c", 0.1148, 0.25, 0.0578], ["O", "4c", 0.0037, 0.25, 0.7835], ["F", "4c", 0.235, 0.25, 0.3766], ["F", "8d", 0.0112, 0.0935, 0.2485], ["F", "8d", 0.2421, 0.0951, 0.9282]], "relaxed_in": "r²SCAN+rVV10", "starting_structure": "a calculated one from the Materials Project"}, "ground_state": {"method": "r²SCAN+rVV10", "program": "our DFT code", "energy_above_hull_meV_per_atom": 0, "magnetic_order": "ferromagnetic", "kind_of_order_is_decided_in_this_method": false}, "notes_on_the_results": {"notes": ["The remaining notes are on the crystal's structure and ground state.", "The magnetic order is undecided, since the lowest states are too close to rank with confidence.", "The gap depends on the order: in r²SCAN+rVV10 and on the same k-points, another state, with opposed spins and no net moment, has a gap that is 0.05 eV wider."]}, "run_times": {"this_property": ["Our DFT code, r²SCAN+rVV10 single point with Bader charges (28 atoms, 108 k-points, spin-polarised): 53 s on 16 vCPUs (Intel Xeon)."]}}